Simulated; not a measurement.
{"formula": "TcP3", "space_group": "Pnma", "property": "refractive index and optical absorption", "method": {"name": "r²SCAN by independent particles, moved to HSE06's gap, without excitons, local fields, phonons or spin–orbit coupling", "program": "dft", "known_error": "In our tests on 54 crystals with direct gaps over 1.2 eV, it missed the refractive index measured below the gap by 3% on average, while Abbe numbers were about a quarter too high, and absorption near the edge was often only half the measured."}, "caution": "Some of these results are doubtful; see the notes after them.", "structure": {"cell": {"a": 15.386, "b": 3.118, "c": 5.14}, "sites": [["Tc", "4c", 0.1504, 0.25, 0.1501], ["P", "4c", 0.0127, 0.25, 0.3531], ["P", "4c", 0.2934, 0.25, 0.9788], ["P", "4c", 0.3817, 0.25, 0.322]], "relaxed_in": "r²SCAN", "starting_structure": "a calculated one from the Materials Project"}, "values": {"refractive_index_at_long_wavelengths": 4.11, "electronic_permittivity": 16.9, "refractive_index_at_589_nm": 4.47, "refractive_index_at_589_nm_by_polarisation": {"along a": 4.21, "along b": 4.54, "along c": 4.64}, "birefringence_at_long_wavelengths": 0.298, "birefringence_at_589_nm": 0.428, "abbe_number": null, "onset_of_direct_absorption_at_1_per_μm_eV": 0.98, "onset_above_band_gap_eV": 0.03, "onset_of_direct_absorption_at_10_per_μm_eV": 1.78, "direct_absorption_at_589_nm_per_μm": 16, "efficiency_of_an_ideal_solar_cell_0.5_μm_thick_by_direct_absorption_percent": 29.5}, "ground_state": {"method": "r²SCAN", "program": "dft", "energy_above_hull_meV_per_atom": 0, "magnetic_order": "none"}, "notes_on_the_results": {"notes": ["Every transition is moved up by 0.43 eV, which makes the least direct gap 0.95 eV, as in HSE06. That is also its band gap.", "The transition across r²SCAN's least direct gap, at Γ, is weak: its Kane energy 2|p|²/m is 0.60 eV, as a mean over polarisations (1.8 along a, 0.00 along b and 0.00 along c). The first transition at that point whose mean Kane energy is 1 eV or more lies 1.85 eV higher.", "Some polarisation reaches 1 per μm at 0.95 eV, and at 1.20 eV all of them do, a spread of 0.25 eV. By axis, it is first reached at 0.95 eV along a, 1.02 eV along b and 1.20 eV along c.", "Up to 8 eV, the mean ε₂, smoothed, has a peak of 24 at 4.5 eV.", "Light of 589 nm lies above the direct gap, so the index there is the real part of a complex one, which we haven't tested and which can change fast with the wavelength. The mean index rises by 0.0932 from 656 to 486 nm, for an Abbe number of 37.2, which doesn't count, since the crystal absorbs at or near those wavelengths.", "Sunlight (AM1.5G) offers 51.3 mA/cm² above the band gap of 0.94 eV, of which a film 500 nm thick on a mirror, with no reflection at its front, absorbs 49.0. With only the radiative loss of a perfect absorber with that gap, a film's efficiency would be 29.5%.", "The onsets share the error of HSE06's gap. In our tests on 27 semiconductors to which it gave under 1 eV, HSE06 missed the measured gap by 0.2 eV on average.", "The remaining notes are on the crystal's structure and ground state.", "Learned potentials relaxed some other structures of this formula and put them higher, and DFT didn't calculate them, so one may still be lower.", "At its size, the gap in r²SCAN is typically 20 to 40% too narrow, by our tests, and can be under half the real one."]}, "run_times": {"this_property": ["HSE06 single point with band energies (16 atoms, 70 k-points, bands at 6 k-points): 67 s on 16 vCPUs (Intel Xeon).", "r²SCAN single point with independent-particle optics, 2 runs (16 atoms, 144 k-points): 28 s (1 k-point for the optics, 42 empty bands) and 9.1 min (72 empty bands) on 4 vCPUs (AMD EPYC).", "Together these used 56 vCPU-minutes."]}}